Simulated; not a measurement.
{"formula": "CsLiYBr5", "space_group": "C2/c", "property": "spin–orbit splittings at the band edges", "method": {"name": "r²SCAN with spin–orbit coupling", "program": "dft", "known_error": "In our tests on 11 semiconductors with no atom heavier than tellurium, r²SCAN's split-off energies were typically 5% under the measured ones (in Carrier and Wei, arXiv:cond-mat/0403409), while its gaps are usually too narrow, and its spin splittings have had only one test against measurement (Sakano et al., arXiv:1205.3005)."}, "notes": ["The bands, and so the gap, were made self-consistent with spin–orbit coupling, with no atom moved.", "The crystal has an inversion, which with time reversal keeps every level twofold, so no band's spins are split.", "The remaining notes are on the crystal's structure and ground state.", "The gap of a halide in r²SCAN+rVV10 is typically 25 to 35% too narrow, by our tests."], "values": {"r²SCAN_gap_without_the_coupling_eV": 4.45, "r²SCAN_gap_with_the_coupling_eV": 4.33, "valence_top_at": "Γ", "conduction_bottom_at": "Γ", "valence_spin_splitting_meV": 0, "valence_spin_splitting_coefficient_α_eV_Å": 0, "conduction_spin_splitting_meV": 0, "conduction_spin_splitting_coefficient_α_eV_Å": 0}, "structure": {"cell": {"a": 9.21, "b": 12.642, "c": 10.384, "beta": 109.91}, "sites": [["Cs", "4e", 0, 0.3538, 0.25], ["Li", "4e", 0, 0.6889, 0.25], ["Y", "4a", 0, 0, 0], ["Br", "4e", 0, 0.0766, 0.25], ["Br", "8f", 0.105, 0.2007, 0.6005], ["Br", "8f", 0.198, 0.4245, 0.9412]], "relaxed_in": "r²SCAN+rVV10", "starting_structure": "a calculated one from the Alexandria database"}, "ground_state": {"method": "r²SCAN+rVV10", "program": "dft", "energy_above_hull_meV_per_atom": 52, "magnetic_order": "none"}, "notes_on_the_results": {"notes": ["Without the coupling, neither edge is a threefold level that lies clear of the other bands, so no split-off energy is given."]}, "run_times": {"this_property": ["r²SCAN single point (16 atoms, 18 k-points): 20 s on 4 vCPUs (Intel Xeon).", "r²SCAN single point (16 atoms, 84 k-points): 12 s on 16 vCPUs (Intel Xeon).", "r²SCAN single point with band energies, 2 runs (16 atoms, 18 k-points): 11 s (bands at 36 k-points) and 23 s (bands at 55 k-points) on 16 vCPUs (Intel Xeon).", "r²SCAN single point with band energies (16 atoms, 18 k-points, bands at 15 k-points): 21 s on 4 vCPUs (Intel Xeon).", "r²SCAN+SOC single point with band energies (16 atoms, 18 k-points, with a search for the band edges over many further k-points): 25 s on 16 vCPUs (Intel Xeon).", "Together these used 22 vCPU-minutes."]}}